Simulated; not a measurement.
{"formula": "Ag2HgSnTe2Se2", "space_group": "Fmm2", "property": "surface energy and work function", "of": {"face": "(0 1 0)", "terminations": ["HgSnSe2, with Ag2Te2 at 2.24 Å beneath it as cut", "Ag2Te2, with HgSnSe2 at 2.24 Å beneath it as cut"]}, "method": {"name": "r²SCAN+rVV10 on a slab", "program": "dft", "known_error": "In our r²SCAN tests, work functions were 0.2 eV too low on average and up to 0.7 (37 faces of 16 crystals), and five elements' mean surface energies within 21% of measurement; compounds' are untested."}, "notes": ["The surface stress is rough: in our test on one face of a metal, it went from 0.8 to 1.9 N/m with the mesh and the thickness.", "The cut breaks 3.7 Ag–Se (2.62 Å), 1.8 Hg–Te (2.81 Å) and 1.8 Sn–Te (2.76 Å) bonds per nm², for the two new faces together.", "The slab's two sides differ, so its energy and stress are their means, and any pair of numbers is in the order of the terminations.", "The slab is bare and stoichiometric. A learned potential (PET-OMat) chose its cut and starting positions, from which r²SCAN+rVV10 relaxed it, with its middle held. A reconstruction may have been missed, and no other thickness was tried.", "The values leave out spin–orbit coupling.", "The remaining notes are on the crystal's structure and ground state.", "r²SCAN+rVV10 puts Cu's and Ag's filled d levels too high, so such a compound's gap is typically 0.6 to 1.1 eV too narrow, and can close."], "structure": {"cell": {"a": 8.687, "b": 8.952, "c": 12.519}, "sites": [["Ag", "8b", 0.25, 0.25, 0], ["Hg", "4a", 0, 0, 0.2336], ["Sn", "4a", 0, 0, 0.7296], ["Te", "8c", 0, 0.2447, 0.8641], ["Se", "8d", 0.2409, 0, 0.6086]], "relaxed_in": "r²SCAN+rVV10", "starting_structure": "a calculated one from the Open Quantum Materials Database", "slab": {"atoms": 24, "thickness_A": 13.4, "surface_cell": {"a": 7.62, "b": 7.62, "gamma": 110.5}}}, "values": {"mean_surface_energy_J_per_m2": 0.44, "work_function_eV": [5.34, 5.34], "mean_tensile_surface_stress_averaged_over_directions_N_per_m": 0.9, "outer_atoms_move_out_from_slab_middle_A": [{"Sn": 0.25, "Se": 0.07, "Hg": -0.48}, {"Te": {"least": -0.01, "greatest": 0.44}, "Ag": -0.71}]}, "ground_state": {"method": "r²SCAN+rVV10", "program": "dft", "energy_above_hull_meV_per_atom": 47, "magnetic_order": "none"}, "notes_on_the_results": {"notes": ["Another cut of this face gives 0.46 J/m²."]}, "run_times": {"this_property": ["The learned potential PET-OMat, first guess at the structure, which DFT may not use (8 atoms): 8 s on 4 vCPUs (AMD EPYC).", "The learned potential PET-OMat, screening and relaxations of candidate slabs, 3 runs (at most 112 atoms): from 54 s (1 face) to 4.7 min (13 faces) on 16 vCPUs (AMD EPYC), summing to 6.9 min.", "r²SCAN+rVV10 relaxation in a fixed cell, 5 runs (cell with vacuum): from 68 s (24 atoms, 25 k-points, 7 steps) to 4.8 min (48 atoms, 20 k-points, 8 steps) on 16 vCPUs (AMD EPYC), summing to 14 min.", "r²SCAN+rVV10 single point, 9 runs: from 30 s (8 atoms, 960 k-points) to 3.0 min (48 atoms, 40 k-points, cell with vacuum) on 16 vCPUs (AMD EPYC), summing to 15 min.", "r²SCAN+rVV10 single point with band energies, 2 runs (cell with vacuum): 89 s (24 atoms, 64 k-points, bands at 20 k-points) and 4.5 min (48 atoms, 40 k-points, bands at 17 k-points) on 16 vCPUs (AMD EPYC).", "Together these used 11 vCPU-hours.", "These runs were for 5 cuts of its faces together."]}}